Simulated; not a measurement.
{"formula": "Tl2AgCaCl5", "space_group": "Cmc2_1", "property": "effective masses", "method": {"name": "r²SCAN+rVV10 without spin–orbit coupling or phonons, as the bare bands' conductivity masses, averaged over each edge's carriers at 300 K", "program": "The DFT code and BoltzTraP2 26.3.1"}, "notes": ["A carrier's mass is the harmonic mean over directions.", "The distance to the next band is the least at one k-point, among the states within 0.1 eV of the edge.", "Spin–orbit coupling on its heavy atoms can change the masses markedly.", "Values are capped at 50 mₑ. A heavier mass is only rough, and the interpolation's noise can make it far too light.", "Coordinates of k are in the reciprocal axes of the conventional cell.", "The remaining notes are on the crystal's structure and ground state.", "r²SCAN+rVV10 puts Cu's and Ag's filled d levels too high, so such a compound's gap is typically 1 to 2 eV too narrow, and can close.", "With spin–orbit coupling a gap in r²SCAN+rVV10 is usually too narrow, so it needn't be nearer the real one than the gap without."], "caution": "Some of these results are doubtful; see the notes after them.", "structure": {"cell": {"a": 4.131, "b": 17.944, "c": 13.118}, "sites": [["Tl", "4a", 0, 0.1086, 0], ["Tl", "4a", 0, 0.1299, 0.3842], ["Ag", "4a", 0, 0.4898, 0.2276], ["Ca", "4a", 0, 0.2051, 0.6798], ["Cl", "4a", 0, 0.0563, 0.6331], ["Cl", "4a", 0, 0.2854, 0.0415], ["Cl", "4a", 0, 0.3092, 0.3168], ["Cl", "4a", 0, 0.3573, 0.6882], ["Cl", "4a", 0, 0.4952, 0.9171]], "relaxed_in": "r²SCAN+rVV10", "starting_structure": "a calculated one from the Alexandria database"}, "values": {"electron_mass_mₑ": 0.69, "electron_masses_by_direction_mₑ": {"along a": 0.36, "along c": 0.65, "along b": 38}, "electron_density_of_states_mass_mₑ": 1.6, "effective_density_of_conduction_states_at_300_K_per_cm3": 5.3e+19, "conduction_bottom_at": "near k = (0.5, 0.11, 0.02)", "distance_to_the_next_conduction_band_eV": 0.53, "hole_mass_mₑ": 3.2, "hole_masses_by_direction_mₑ": {"along a": 1.8, "along c": 2.7, "along b": "over 50"}, "hole_density_of_states_mass_mₑ": 6.1, "effective_density_of_valence_states_at_300_K_per_cm3": 3.8e+20, "valence_top_at": "Γ", "distance_to_the_next_valence_band_eV": 0.0}, "ground_state": {"method": "r²SCAN+rVV10", "program": "dft", "energy_above_hull_meV_per_atom": 16, "magnetic_order": "none"}, "notes_on_the_results": {"notes": ["Holes, whose edge lies at Γ: 1.81 mₑ along a, 2.68 along c and 170 along b, with a harmonic mean of 3.23. Their density-of-states mass, with all bands and valleys, is 6.12 mₑ. At the edge's own wavevector, the next band lies 0.04 eV lower. Among the states within 0.1 eV of the edge, that vertical distance falls to zero.", "HSE06 puts the valence top at zone-boundary point k = (0, 1, 0), so the holes' masses may differ from these.", "The remaining notes are on the crystal's structure and ground state.", "The crystal's relaxation moved far from the starting structure."], "on_the_method": {"known_error": "We have no test on bands as narrow as its holes', whose masses depend strongly on the functional, and whose real carriers often hop as small polarons."}}, "run_times": {"this_property": ["r²SCAN+rVV10 single point with band energies, 6 runs (18 atoms, 20 k-points): from 23 s (bands at 28 k-points) to 3.0 min (bands at 320 k-points) on 16 vCPUs (Intel Xeon), summing to 8.9 min.", "r²SCAN+rVV10 single point with band energies (18 atoms, 20 k-points, bands at 2 k-points): 27 s on 4 vCPUs (Intel Xeon).", "BoltzTraP2, band interpolation and Boltzmann transport (18 atoms, 8 bands, 481 irreducible k-points): 15 s on 4 vCPUs (AMD EPYC).", "Together these used 2.4 vCPU-hours."]}}